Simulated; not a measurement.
{"material": "amorphous SiO₂/largely crystalline HfO₂ with an oxide layer of 75% Na and 25% Sn", "family": "dipole layers between amorphous silica and largely crystalline hafnia", "design": {"dopant": "Sn", "codopant": "Na", "share": 75}, "added_cations_1e14_per_cm2": {"Na": 5.44, "Sn": 1.81}, "method": "Learned potentials made this structure. NEP89 quenched the two films, and PET-MAD relaxed them, and then, with every mass set to 25 u, melted the middle of the stack at 5000 K, held it at 3200 K for 4.5 ps, cooled it to 1400 K in 9 ps and then to 100 K, and relaxed it. r²SCAN at 500 eV (PAW, Γ point, dipole correction) then relaxed it for up to 12 steps, towards 0.12 eV/Å. Atoms tagged 0 stayed where the potentials put them, and those tagged 2 moved as one body. The undoped stacks' and crystalline oxides' values were calculated beforehand in the DFT code, with the same PAW files. A threshold shift is the vacuum step of a blank, which is the same stack with a layer of HfO₂, less this stack's.", "check_against_measurements": "This method missed its check: for six elements, differences between mean shifts were 0.32 V off, where 0.25 was allowed and predicting no change gives 0.44. That supports a large change's direction, and not its size. The other quantities are unchecked. No measured shift was compared for Na. No measured shift was compared for Sn.", "limits": "There is no silicon channel, gate metal or fixed charge, and the layer was put at the interface by hand. The potentials have no explicit long-range electrostatics. PET-MAD's energies favour large dipoles more than r²SCAN's do, so it probably exaggerates differences between layers. The slab's free faces can set its gap. The melt's height is fixed by an assumed volume for each oxide, which the added thickness mostly repeats.", "note": "This is one small glass. Its step scatters from glass to glass by 0.6 to 1.2 V, depending on the layer, so only the mean of many is a prediction. A state's shares are as the DFT code divides it among the atoms, and another division would give other shares.", "zero_of_the_shifts": "The blank only adds HfO₂ to HfO₂, which should shift nothing, yet its vacuum step lies 0.26 ± 0.05 V from that of the stack with no layer, for an unknown cause. So the zero of these shifts is unsure by about that much, and those from the blank were mostly more negative than the measured ones.", "threshold_shift_of_all_cells_V": {"mean": -1.238, "standard_error": 0.077, "cells": 121, "mean_from_the_stack_with_no_layer": -0.966}, "r2SCAN": {"vacuum_step_hafnia_less_silica_eV": -2.355, "slab_gap_eV": 2.991, "highest_filled_state_shares": {"O": 0.93, "Si": 0.06, "Hf": 0.0, "Sn": 0.0, "Na": 0.01}, "lowest_empty_state_shares": {"O": 0.39, "Si": 0.0, "Hf": 0.61, "Sn": 0.0, "Na": 0.0}, "threshold_shift_V": 0.432, "largest_force_left_eV_per_angstrom": 0.104, "dopants": {"Na": {"effective_coordination_number": 3.94, "oxygen_bond_angstrom": 2.373, "share_of_its_oxygens_on_Si": 0.68, "share_of_its_oxygens_on_Hf": 0.5}, "Sn": {"effective_coordination_number": 4.44, "oxygen_bond_angstrom": 1.958, "share_of_its_oxygens_on_Si": 0.89, "share_of_its_oxygens_on_Hf": 0.22}}, "Si_O_Si_bridges": 38, "oxygens_on_one_Si": 20, "O_O_bonds": 0}, "structure_from_the_learned_potentials": {"cell_angstrom": [10.5, 10.5, 28.0], "elements": "O O O O O Si O Si O O O O Si O Si O Si O Si O O O O Si O Si Si Si O Si O O O Si O Si Si O Si Si O O Si O O Si O Si O O O O O O O Si Si O O O O Si O O O O O O Si O O Si O O O O Hf O Hf Hf Hf Hf O O O O O O O Hf O O O O O O Hf O Hf Hf O O O O O O Hf O O O O Hf O Hf O O O Hf O Hf O O O O Hf O O O O O Hf Hf Hf O O Hf Hf O O Hf O Hf Hf Hf Sn Na Na Na O O Na Na O O O O Na O Sn", "tags": "111010001010100110011111111010010001111111010010001100111010000001000010112111222221212221211121221211112122112121212222221122122212111112112112111111111111111", "positions_angstrom": [[4.301, 1.8, 10.094], [2.648, 7.851, 9.772], [7.248, 8.505, 11.438], [7.817, 4.798, 7.807], [10.485, 3.068, 13.691], [1.522, 1.25, 6.056], [5.402, 3.393, 7.55], [4.64, 0.647, 6.187], [5.679, 10.037, 12.847], [2.52, 8.545, 5.236], [5.577, 6.588, 11.048], [1.077, 5.396, 6.537], [4.436, 0.403, 9.271], [9.558, 6.74, 7.768], [8.636, 4.002, 6.651], [9.399, 1.21, 9.267], [1.878, 6.799, 10.734], [3.071, 0.876, 5.942], [10.462, 2.067, 8.41], [6.516, 6.4, 15.136], [0.778, 7.508, 11.609], [7.73, 6.845, 9.595], [7.66, 2.43, 17.778], [0.428, 4.467, 10.129], [8.863, 2.522, 11.614], [2.944, 8.841, 15.739], [6.428, 9.882, 11.361], [1.106, 8.886, 5.953], [8.019, 6.105, 12.218], [4.436, 5.568, 5.555], [0.708, 10.421, 5.493], [0.752, 3.02, 9.509], [4.964, 9.688, 5.554], [10.241, 6.297, 6.349], [1.336, 2.779, 5.45], [5.946, 0.717, 14.018], [7.188, 6.88, 11.165], [9.97, 0.013, 11.575], [4.461, 5.442, 11.021], [8.999, 1.053, 10.899], [3.098, 6.104, 11.598], [9.439, 4.915, 9.767], [2.011, 4.146, 6.083], [0.549, 0.263, 17.256], [1.316, 8.785, 7.58], [4.153, 4.334, 8.035], [4.914, 4.271, 12.033], [5.995, 3.208, 6.026], [0.04, 7.7, 5.571], [4.352, 5.691, 7.176], [1.408, 5.658, 9.639], [2.913, 9.381, 14.278], [7.597, 3.036, 5.92], [9.241, 5.176, 5.681], [2.964, 10.265, 9.058], [1.269, 3.767, 12.974], [7.548, 5.136, 15.287], [9.753, 3.099, 7.392], [7.186, 3.872, 14.35], [5.626, 4.54, 5.161], [3.855, 8.33, 7.475], [4.02, 8.399, 5.845], [4.667, 7.1, 5.109], [5.421, 1.825, 5.422], [1.115, 1.322, 7.601], [5.273, 9.866, 10.203], [2.792, 3.655, 7.436], [5.012, 0.698, 7.772], [2.661, 8.774, 8.497], [3.067, 4.83, 5.041], [4.193, 4.704, 9.589], [8.626, 5.834, 8.737], [4.918, 1.911, 13.571], [4.197, 2.251, 17.308], [2.273, 1.928, 22.958], [9.266, 2.282, 15.509], [3.815, 9.305, 18.892], [3.334, 10.01, 16.976], [7.523, 8.326, 22.531], [2.271, 5.739, 21.436], [0.523, 8.327, 22.533], [0.523, 3.075, 22.533], [7.523, 6.852, 21.143], [10.31, 3.014, 17.691], [0.522, 9.577, 20.948], [2.229, 2.96, 18.831], [0.523, 1.604, 21.143], [5.774, 7.18, 22.957], [0.523, 4.327, 20.95], [5.658, 6.55, 17.049], [9.271, 9.62, 22.904], [2.051, 8.169, 18.95], [2.358, 5.499, 19.312], [0.953, 5.36, 17.105], [9.272, 1.928, 22.957], [9.322, 0.318, 19.31], [4.023, 8.325, 22.534], [7.522, 1.603, 21.143], [6.0, 1.285, 17.506], [5.772, 5.739, 21.435], [1.79, 2.528, 15.903], [5.689, 10.402, 19.022], [5.745, 2.839, 19.148], [1.664, 4.696, 14.245], [2.272, 7.179, 22.959], [9.178, 5.294, 15.311], [5.772, 0.49, 21.432], [9.272, 7.178, 22.958], [5.79, 5.418, 19.195], [2.304, 0.266, 19.311], [4.02, 4.325, 20.952], [0.528, 9.486, 18.84], [7.522, 9.576, 20.947], [2.556, 6.677, 17.526], [4.021, 9.575, 20.95], [4.011, 5.132, 17.168], [2.27, 9.62, 22.907], [2.272, 0.49, 21.434], [0.523, 6.853, 21.144], [9.273, 0.491, 21.432], [5.772, 1.93, 22.958], [5.772, 4.371, 22.909], [9.511, 8.262, 18.665], [4.027, 7.556, 15.953], [7.522, 3.075, 22.533], [4.023, 1.603, 21.144], [4.37, 7.525, 18.394], [4.022, 6.852, 21.147], [7.52, 4.326, 20.95], [2.27, 4.37, 22.91], [7.365, 4.155, 18.836], [9.273, 5.74, 21.434], [7.773, 9.237, 18.799], [7.005, 7.752, 17.809], [9.228, 5.144, 19.241], [2.318, 1.448, 17.415], [4.074, 3.914, 18.809], [9.272, 4.369, 22.906], [7.514, 0.964, 13.776], [9.27, 1.312, 17.212], [5.773, 9.621, 22.906], [0.634, 4.36, 18.864], [0.286, 3.832, 15.656], [4.023, 3.075, 22.534], [4.169, 2.494, 11.887], [1.241, 9.607, 12.662], [9.345, 6.712, 17.118], [10.006, 6.306, 13.068], [7.131, 4.934, 16.942], [5.689, 0.593, 15.61], [4.912, 7.808, 13.699], [9.58, 8.575, 10.548], [0.614, 4.558, 11.739], [1.616, 8.081, 16.374], [7.736, 10.449, 17.223], [7.417, 0.547, 10.884], [3.767, 3.551, 15.148], [2.328, 2.668, 12.475], [8.517, 2.611, 13.565]]}, "structure_after_r2SCAN": {"cell_angstrom": [10.5, 10.5, 28.0], "elements": "O O O O O Si O Si O O O O Si O Si O Si O Si O O O O Si O Si Si Si O Si O O O Si O Si Si O Si Si O O Si O O Si O Si O O O O O O O Si Si O O O O Si O O O O O O Si O O Si O O O O Hf O Hf Hf Hf Hf O O O O O O O Hf O O O O O O Hf O Hf Hf O O O O O O Hf O O O O Hf O Hf O O O Hf O Hf O O O O Hf O O O O O Hf Hf Hf O O Hf Hf O O Hf O Hf Hf Hf Sn Na Na Na O O Na Na O O O O Na O Sn", "tags": "111010001010100110011111111010010001111111010010001100111010000001000010112111222221212221211121221211112122112121212222221122122212111112112112111111111111111", "positions_angstrom": [[4.567, 1.602, 10.154], [2.62, 7.835, 9.764], [7.184, 8.329, 11.536], [7.817, 4.798, 7.807], [10.509, 2.582, 13.478], [1.522, 1.25, 6.056], [5.402, 3.393, 7.55], [4.64, 0.647, 6.187], [5.426, 9.896, 12.563], [2.52, 8.545, 5.236], [5.645, 6.326, 11.16], [1.077, 5.396, 6.537], [4.491, 0.272, 9.234], [9.558, 6.74, 7.768], [8.636, 4.002, 6.651], [9.398, 1.126, 9.171], [1.907, 6.762, 10.735], [3.071, 0.876, 5.942], [10.462, 2.067, 8.41], [6.589, 5.793, 14.997], [0.791, 7.407, 11.636], [7.719, 6.791, 9.638], [7.712, 1.751, 17.532], [0.44, 4.428, 10.138], [8.64, 2.339, 11.467], [2.888, 8.176, 15.605], [6.362, 9.658, 11.196], [1.106, 8.886, 5.953], [8.158, 5.977, 12.224], [4.436, 5.568, 5.555], [0.708, 10.421, 5.493], [0.734, 2.974, 9.53], [4.964, 9.688, 5.554], [10.241, 6.297, 6.349], [1.336, 2.779, 5.45], [5.862, 0.344, 13.871], [7.233, 6.714, 11.23], [9.89, -0.032, 11.566], [4.446, 5.278, 11.067], [8.913, 0.9, 10.738], [3.158, 6.116, 11.602], [9.476, 4.922, 9.754], [2.011, 4.146, 6.083], [0.591, -0.43, 17.047], [1.316, 8.785, 7.58], [4.153, 4.334, 8.035], [4.72, 4.089, 12.117], [5.995, 3.208, 6.026], [0.04, 7.7, 5.571], [4.352, 5.691, 7.176], [1.467, 5.584, 9.678], [2.785, 8.792, 14.176], [7.597, 3.036, 5.92], [9.241, 5.176, 5.681], [2.964, 10.26, 9.072], [1.275, 3.368, 12.833], [7.597, 4.519, 15.127], [9.753, 3.099, 7.392], [7.243, 3.279, 14.177], [5.626, 4.54, 5.161], [3.855, 8.33, 7.475], [4.02, 8.399, 5.845], [4.667, 7.1, 5.109], [5.421, 1.825, 5.422], [1.115, 1.322, 7.601], [5.285, 9.562, 9.978], [2.792, 3.655, 7.436], [5.012, 0.698, 7.772], [2.661, 8.774, 8.497], [3.067, 4.83, 5.041], [4.192, 4.613, 9.61], [8.626, 5.834, 8.737], [4.895, 1.652, 13.617], [4.222, 1.57, 17.158], [2.32, 1.156, 22.762], [9.371, 1.543, 15.267], [3.867, 8.603, 18.708], [3.37, 9.321, 16.808], [7.569, 7.554, 22.335], [2.318, 4.967, 21.24], [0.569, 7.555, 22.338], [0.57, 2.303, 22.337], [7.57, 6.081, 20.947], [10.337, 2.29, 17.502], [0.568, 8.805, 20.753], [2.258, 2.239, 18.647], [0.57, 0.832, 20.947], [5.82, 6.409, 22.761], [0.57, 3.555, 20.754], [5.675, 5.875, 16.835], [9.317, 8.848, 22.708], [2.113, 7.443, 18.828], [2.411, 4.76, 19.126], [0.985, 4.656, 16.952], [9.318, 1.156, 22.761], [9.38, -0.411, 19.103], [4.07, 7.554, 22.338], [7.568, 0.831, 20.947], [6.039, 0.61, 17.344], [5.818, 4.967, 21.239], [1.826, 1.851, 15.714], [5.736, 9.694, 18.853], [5.804, 2.116, 18.95], [1.722, 4.129, 14.194], [2.319, 6.407, 22.763], [9.227, 4.639, 15.201], [5.818, -0.282, 21.236], [9.319, 6.407, 22.762], [5.814, 4.677, 19.024], [2.34, -0.46, 19.118], [4.067, 3.553, 20.756], [0.587, 8.747, 18.606], [7.568, 8.804, 20.751], [2.574, 5.986, 17.368], [4.067, 8.804, 20.754], [4.049, 4.445, 16.986], [2.316, 8.849, 22.711], [2.318, -0.282, 21.238], [0.569, 6.082, 20.948], [9.319, -0.281, 21.236], [5.819, 1.158, 22.762], [5.818, 3.599, 22.713], [9.547, 7.557, 18.466], [3.946, 6.872, 15.749], [7.569, 2.303, 22.338], [4.069, 0.831, 20.948], [4.4, 6.832, 18.183], [4.069, 6.08, 20.951], [7.567, 3.554, 20.754], [2.316, 3.598, 22.714], [7.4, 3.445, 18.636], [9.319, 4.968, 21.238], [7.814, 8.538, 18.598], [7.018, 7.04, 17.68], [9.266, 4.411, 19.055], [2.349, 0.758, 17.215], [4.117, 3.198, 18.616], [9.318, 3.597, 22.71], [7.433, 0.458, 13.567], [9.308, 0.596, 16.988], [5.819, 8.849, 22.71], [0.678, 3.62, 18.678], [0.326, 3.172, 15.491], [4.069, 2.303, 22.338], [4.206, 2.246, 11.906], [1.204, 9.519, 12.638], [9.32, 5.933, 17.058], [10.121, 6.053, 13.114], [7.145, 4.264, 16.769], [5.665, 0.013, 15.431], [4.464, 7.506, 13.236], [9.52, 8.433, 10.686], [0.657, 4.382, 11.751], [1.573, 7.447, 16.309], [7.752, 9.759, 17.026], [7.394, 0.256, 10.648], [3.732, 3.065, 15.09], [2.295, 2.29, 12.214], [8.568, 2.021, 13.404]]}, "run_times": ["melt and quench of 2 cells with the learned potential PET-MAD, 64 runs (159 atoms): 3,221 to 5,228 s each on 4 vCPUs (AMD EPYC, Intel Xeon).", "r²SCAN relaxation, 124 runs (159 atoms): 97 to 925 s each on 16 vCPUs (AMD EPYC, Intel Xeon).", "HSE06 single point, 4 runs (159 atoms): 355 to 766 s each on 16 vCPUs (AMD EPYC, Intel Xeon)."]}